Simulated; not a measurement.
{"series": "Ru(chd)(CO)* (chd is 1,3-cyclohexadiene, C6H8), on the clean faces of conductors", "what_changes": "the face", "about": "These values are gathered from the members' own records, and the series may have further members that aren't given here. A pair of members is compared in the methods that have both. The methods disagree on it if two put it in opposite orders, each by more than any stated margin, and it's otherwise too close to tell if one is within that margin. Signs are counted likewise. A percentage is null where the mean size is within the margin. Agreement between methods doesn't show that they're right.", "quantities": [{"quantity": "the energy of Ru(solid) + 7 CH4(g) + H2O(g) → Ru(chd)(CO)* + 11 H2(g), in eV", "methods_and_checks": ["Plane-wave PAW DFT. rev-vdW-DF2 made the structures and vibrations, from starts that learned potentials proposed, and r²SCAN+rVV10, optB88-vdW and RPBE are single points on those structures. optB88-vdW is close kin to rev-vdW-DF2, so their agreement shows little, and RPBE has no dispersion, so it binds large fragments too weakly. A star marks what is adsorbed. Each fragment is alone in its cell on a clean face, where a film that grows is crowded and rough. Energies are electronic, with no zero-point energy unless they say so. Against 9 binding energies of H, O and small molecules on Ru, Rh and Ir, derived from measurements, the mean absolute error was 0.33 eV (29% of the mean size) in rev-vdW-DF2, 0.49 (43%) in r²SCAN+rVV10, 0.33 (29%) in optB88-vdW and 0.29 (25%) in RPBE. In rev-vdW-DF2, all of them were too strong. RPBE's error is mostly that of NH₃ and two alkanes, which it binds too weakly or not at all. In rev-vdW-DF2, 7 differences between them of over 0.2 eV (0.61 on average) were 25% off, and 100% had the right sign. So rev-vdW-DF2 missed our pass mark (0.2 eV and 25%, with differences under 50% off and 85% right in sign). Trends between faces are barely tested. No measured case had a halogen, a precursor or a large ligand, or was on Mo or a compound. In all 26 whole reactions that were checked against tabulated enthalpies (of metal halides, carbonyls and RuO₄), all four methods put the way from the gaseous precursor to the film too far uphill, by a mean 1.6 to 1.9 eV a molecule (47% to 57% of the mean size). Their spread doesn't show this error, and how it's shared among the steps is unknown."], "members": [{"member": "RuAl(100)", "rev-vdW-DF2": 6.13, "r²SCAN+rVV10": 7.15, "optB88-vdW": 6.0, "RPBE": 7.98}, {"member": "RuAl(110)", "rev-vdW-DF2": 6.31, "r²SCAN+rVV10": 7.0, "optB88-vdW": 6.29, "RPBE": 8.55}], "agreement": {"margin": 0.05, "all methods but RPBE": {"on_each_member's_sign": {"agree": 2, "disagree": 0}, "on_each_pair's_order": {"agree": 0, "disagree": 1}}, "all methods": {"on_each_member's_sign": {"agree": 2, "disagree": 0}, "on_each_pair's_order": {"agree": 0, "disagree": 1}}, "r²SCAN+rVV10 against rev-vdW-DF2": {"on_each_member's_sign": {"agree": 2, "disagree": 0}, "on_each_pair's_order": {"agree": 0, "disagree": 1}, "mean_difference": 0.855, "mean_absolute_difference_as_percent_of_the_mean_size": 13.7, "mean_absolute_difference_in_changes_between_members_as_percent_of_their_mean_size": 183.3}, "optB88-vdW against rev-vdW-DF2": {"on_each_member's_sign": {"agree": 2, "disagree": 0}, "on_each_pair's_order": {"agree": 1, "disagree": 0}, "mean_difference": -0.075, "mean_absolute_difference_as_percent_of_the_mean_size": 1.2, "mean_absolute_difference_in_changes_between_members_as_percent_of_their_mean_size": 61.1}, "RPBE against rev-vdW-DF2": {"on_each_member's_sign": {"agree": 2, "disagree": 0}, "on_each_pair's_order": {"agree": 1, "disagree": 0}, "mean_difference": 2.05, "mean_absolute_difference_as_percent_of_the_mean_size": 32.9, "mean_absolute_difference_in_changes_between_members_as_percent_of_their_mean_size": 216.7}}}]}